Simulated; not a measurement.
{"formula": "GaHfSe", "space_group": "P4/nmm", "property": "orbital make-up of the electronic states", "method": {"name": "r²SCAN, with Löwdin's projections of the states", "program": "our DFT code", "known_error": "In our tests on 61 crystals, our DFT code and VASP agreed within 0.05 eV on a centre and 1 point on a share nine times in ten, but another choice of orbitals often changes a share by 10 to 60% of itself, and typically moves a centre by 0.1 eV, or by 0.3 for an early metal's d and 0.7 for a metal's p."}, "notes": ["Our DFT code projects the states on free atoms' orbitals, made orthogonal by Löwdin's method, and our own script averages over energy, so counts and shares are approximate.", "A shell's centre is the mean energy of the middle 80% of its filled states, over all its element's atoms, and its marks are the means around their 10% and 90% points. Its count includes its share of the bonds, so a formally empty shell has one too.", "Energies are from the Fermi level, and states are counted down to −17 eV. A shell may have gaps between its marks, so its centre is a mean and needn't be a level. Weight in a distant band can pull a mark far out, and the centre too.", "Densities of states are of both spins, and are converged to about 5%, except beside narrow peaks and in dips. Those at the Fermi level are averaged over about 0.1 eV, so beside a steep edge they take in its tail.", "The rest of the states lies in shells that aren't named, such as most elements' outer s, or in no orbital, as between the atoms. Most metals' empty p shells aren't projected on, so their neighbours' counts and shares take in part of that weight.", "These states are calculated without spin–orbit coupling, which would split Hf 5d and Se 4p."], "structure": {"origin_choice": 2, "cell": {"a": 3.654, "c": 8.475}, "sites": [["Ga", "2a", 0.75, 0.25, 0], ["Hf", "2c", 0.25, 0.25, 0.2701], ["Se", "2c", 0.25, 0.25, 0.6183]], "relaxed_in": "r²SCAN", "starting_structure": "a calculated one from the Alexandria database"}, "values": {"filled_shells": {"Ga 4s": {"electrons_per_atom": 1.0, "centre_eV": -6.23, "lower_mark_eV": -9.5, "upper_mark_eV": -2.4}, "Ga 4p": {"electrons_per_atom": 2.2, "centre_eV": -2.87, "lower_mark_eV": null, "upper_mark_eV": -0.4}, "Hf 5d": {"electrons_per_atom": 3.0, "centre_eV": -2.78, "lower_mark_eV": null, "upper_mark_eV": -0.3}, "Se 4p": {"electrons_per_atom": 4.5, "centre_eV": -4.06, "lower_mark_eV": -6.1, "upper_mark_eV": -1.9}}, "states_at_the_fermi_level_per_eV_per_atom": 0.41, "mean_states_per_eV_per_atom_in_ranges_from_the_fermi_level": {"−1.5 to 0 eV": 0.57, "−0.3 to 0 eV": 0.58, "0 to 0.3 eV": 0.24, "0 to 1.5 eV": 0.23}, "shares_at_the_fermi_level_percent": {"Hf 5d": 53, "Ga 4p": 32, "Se 4p": 9, "Ga 4s": 2, "the rest": 3}, "states_at_the_fermi_level_per_eV_per_atom_of_its_element": {"Ga 4s": 0.025, "Ga 4p": 0.4, "Hf 5d": 0.66, "Se 4p": 0.12}}, "ground_state": {"method": "r²SCAN", "program": "our DFT code", "energy_above_hull_meV_per_atom": 66, "magnetic_order": "none"}, "notes_on_the_results": {"notes": ["Part of Ga 4p lies far down, among the s bands, which pull its lower mark down to −8.0 eV, so that isn't given as a value.", "Part of Hf 5d lies far down, among the s bands, which pull its lower mark down to −8.9 eV, so that isn't given as a value.", "Within 1.5 eV of the Fermi level the density of states, per eV and atom and averaged over about 0.1 eV, is highest (0.92) at −0.75 eV. It stays above half of that from −1.08 to −0.03 eV. Within 1.5 eV of the Fermi level it is lowest (0.18) at +0.50 eV."]}, "run_times": {"this_property": ["Our DFT code, r²SCAN single point with density of states (6 atoms, 500 k-points, 2,592-point k-mesh for the density of states): 38 s on 4 vCPUs (AMD EPYC)."]}}